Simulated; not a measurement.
{"molecule": "HfCpCl3", "what": "The cross section and rate for the ionisation of trichloro(cyclopentadienyl)hafnium by electrons, with its polarisability, in the gas", "formula": "C5H5Cl3Hf", "ligands": {"Cp": "cyclopentadienyl"}, "about": "Each species is calculated as one molecule in vacuum, in its lowest form found. Molecules are chosen to fill series, and some have never been made.", "series": ["The ions of MCpCl3, in the gas", "The ions of HfCl3X, in the gas", "The ions of HfCpX3, in the gas", "The ions of HfCp₄₋ₙClₙ, in the gas", "The ions of HfCpClₙ, in the gas"], "method": {"structure": "The lowest form found of the neutral, a singlet, from starts that the learned potential OrbMol-v2 proposed. It was relaxed in ωB97X-D3(BJ), in PySCF.", "cross_section": "The binary-encounter-Bethe (BEB) model of Kim and Rudd (Phys. Rev. A 50, 3954), a formula with no fitted constant, on the binding and kinetic energies of Hartree–Fock orbitals from PySCF 2.15.1. Those are in def2-TZVP. The level with the largest share (99%) of the orbital that ωB97X-D3(BJ)'s ion lacks is moved to ωB97M-V's vertical ionisation energy, as is any that lies above that, and the others keep Hartree–Fock's energies, which are often too deep. The rates depend strongly on those levels, so they're rougher than the peak. It's the total over all the ions that a collision gives, but leaves out excitation followed by autoionisation. Orbitals of like energies are listed together. Atoms beyond Ne have that basis uncontracted, and SBKJC core potentials, after Huo and Kim (Chem. Phys. Lett. 319, 576). Ionisation from those cores is left out.", "on_G₀W₀'s_levels": "The same sum, on ωB97X-D3(BJ)'s orbitals in that basis, with their binding energies from PySCF's G₀W₀ (density-fitted, by analytic continuation), and with no level moved. Each estimates a band of the photoelectron spectrum, without spin–orbit coupling, though beyond about 20 eV a real band often breaks up into satellites. Levels that DFT puts deeper than 40 eV only keep DFT's energies, and are marked so. A level's make-up is Löwdin's, in the free atoms' orbitals.", "dipole_and_polarisability": "ωB97M-V without its VV10 term, in PySCF, with all electrons in x2c-TZVPPall and diffuse functions. The polarisability is the electronic part alone, from the dipole in small static fields."}, "checks_against_measurements": ["On 1 measured peak cross section of a transition metal's compound, BEB on Hartree–Fock's levels is off by 0.30 Å² (2.0%), but that is too few to judge. BEB on G₀W₀'s levels is off by 9.7%.", "The rates, and the cross sections away from the peak, aren't checked.", "On 23 measured first photoelectron bands of transition metals' compounds (mostly closed shells), G₀W₀ is off by a mean of 0.25 eV (2.6%) and at most 0.7 eV, which passes the limit of 5% that was set beforehand. Their deeper levels aren't checked.", "On 16 measured polarisabilities (of hydrides, halides, three metallocenes and OsO4), ωB97M-V is off by a mean of 0.31 Å³ (3.6%), which passes the limit of 6% that was set beforehand, as do its trends. It had no case like this one, so this counts as unchecked."], "vertical_ionisation_energy_eV": {"ωB97M-V": 9.82, "PBE0-D3(BJ)": 9.59, "r²SCAN-D4": 9.39, "B2GP-PLYP-D3(BJ)": 9.8}, "Hartree–Fock_orbitals_[binding_eV,kinetic_eV,electrons]": [[10.3, 29.7, 4, "moved to the ionisation energy"], [12.0, 23.6, 2], [12.6, 22.9, 4], [13.1, 21.7, 6], [13.7, 25.7, 6], [15.6, 36.7, 4], [16.2, 34.1, 4], [16.3, 24.7, 2], [20.4, 26.1, 2], [21.3, 36.0, 4], [27.5, 41.4, 4], [28.9, 15.7, 6], [33.3, 38.4, 2], [46.5, 42.9, 6], [83.1, 33.2, 2], [306.9, 435.9, 10]], "BEB_cross_section_Å²": {"10 eV": 0.0511, "12 eV": 0.644, "15 eV": 2.94, "20 eV": 8.12, "30 eV": 15.3, "50 eV": 21.3, "70 eV": 22.5, "100 eV": 21.9, "200 eV": 17.2, "500 eV": 10.0, "1000 eV": 6.08}, "its_peak": {"eV": 74, "Å²": 22.6}, "BEB_rate_coefficient_for_Maxwellian_electrons_m³_per_s": {"kT = 2 eV": {"value": 4.6e-16, "with_the_methods'_highest_and_lowest_ionisation_energies": [4.6e-16, 5.5e-16]}, "kT = 3 eV": {"value": 4.1e-15, "with_the_methods'_highest_and_lowest_ionisation_energies": [4.1e-15, 4.5e-15]}, "kT = 5 eV": {"value": 2.8e-14, "with_the_methods'_highest_and_lowest_ionisation_energies": [2.8e-14, 3e-14]}, "kT = 10 eV": {"value": 1.5e-13, "with_the_methods'_highest_and_lowest_ionisation_energies": [1.5e-13, 1.6e-13]}}, "on_G₀W₀'s_levels": {"G₀W₀_levels_[binding_eV,kinetic_eV,electrons,make-up]": [[10.0, 30.7, 4, "65% C 2p, 29% Cl 3p"], [11.3, 24.0, 2, "99% Cl 3p"], [11.7, 23.5, 4, "80% Cl 3p"], [12.2, 22.1, 6, "81% Cl 3p"], [12.7, 26.2, 6, "80% Cl 3p"], [14.2, 37.2, 4, "77% C 2p"], [14.7, 25.5, 2, "80% C 2p"], [14.8, 34.9, 4, "70% C 2p, 27% H 1s"], [18.5, 26.4, 2, "55% C 2p, 29% H 1s"], [19.0, 36.8, 4, "49% C 2p, 25% C 2s"], [23.6, 42.2, 4, "54% C 2s, 29% C 2p"], [24.1, 15.7, 6, "89% Cl 3s"], [28.1, 39.0, 2, "61% C 2s, 24% C 2p"], [42.3, 42.9, 6, "97% Hf 5p", "DFT's"], [74.6, 33.6, 2, "97% Hf 5s", "DFT's"], [280.8, 435.4, 10, "99% C 1s", "DFT's"]], "BEB_cross_section_Å²": {"10 eV": 0.00988, "12 eV": 0.708, "15 eV": 4.01, "20 eV": 10.1, "30 eV": 18.3, "50 eV": 24.6, "70 eV": 25.7, "100 eV": 24.7, "200 eV": 19.2, "500 eV": 11.1, "1000 eV": 6.7}, "its_peak": {"eV": 70, "Å²": 25.7}, "BEB_rate_coefficient_for_Maxwellian_electrons_m³_per_s": {"kT = 2 eV": 5.8e-16, "kT = 3 eV": 5.2e-15, "kT = 5 eV": 3.5e-14, "kT = 10 eV": 1.8e-13}, "agreement": "Its first level, at 9.96 eV, is 1% above ωB97M-V's vertical ionisation energy without its spin–orbit shift. Its peak is 14% above that on Hartree–Fock's levels, and its rate at kT = 3 eV is 27% above theirs."}, "in_ωB97M-V": {"dipole_moment_D": 4.24, "mean_polarisability_Å³": 19.1}, "atoms_in_ωB97X-D3(BJ)_Å": "Hf 0.000 0.000 0.000; C -1.438 1.935 -0.591; C -2.174 1.131 0.317; C -2.458 -0.107 -0.322; C -1.881 -0.074 -1.614; C -1.244 1.186 -1.779; H -1.053 2.934 -0.393; H -2.459 1.406 1.333; H -2.993 -0.946 0.123; H -1.891 -0.884 -2.343; H -0.684 1.508 -2.658; Cl 1.246 -1.192 -1.595; Cl 1.483 1.617 0.839; Cl -0.331 -1.490 1.786", "run_times": ["ωB97X-D3(BJ) relaxations of a neutral species, with its vibrations, and its single points in four functionals and with spin–orbit coupling, and its ions at that structure, its Hartree–Fock orbitals and its dipole in small fields, in PySCF (14 atoms): 2,344 s on 8 vCPUs (AMD EPYC).", "ωB97X-D3(BJ) single points of a neutral and its cation, with the neutral's Hartree–Fock orbitals and G0W0 levels, in PySCF (14 atoms): 142 s on 8 vCPUs (AMD EPYC)."]}